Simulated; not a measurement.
{"formula": "TlTa(PO4)2", "space_group": "P-3m1", "property": "refractive index and optical absorption", "method": {"name": "r²SCAN by independent particles, moved to HSE06's gap, without excitons, local fields, phonons or spin–orbit coupling", "program": "dft", "known_error": "In our tests on 54 crystals with direct gaps over 1.2 eV, it missed the refractive index measured below the gap by 3% on average, while Abbe numbers were about a quarter too high, and absorption near the edge was often only half the measured."}, "notes": ["If p, d or f levels of Tl form a band edge, spin–orbit coupling mixes them, which can brighten a weak or forbidden transition, though not one that parity forbids, and can shrink the spread between polarisations.", "The onsets share the error of HSE06's gap. In our tests on 35 oxides of early transition metals to which it gave over 4 eV, HSE06's gap was always wider than the measured one, mostly an edge of absorption, by 1.0 eV on average.", "The remaining notes are on the crystal's structure and ground state.", "In a wide-gap oxide of Ti, V, Nb, Ta, Mo or W, the gap in r²SCAN is typically 0 to 15% below the measured edge of absorption, by our tests."], "caution": "The crystal's structure or ground state is in some doubt; see the notes after the results.", "values": {"refractive_index_at_long_wavelengths": 1.76, "electronic_permittivity": 3.1, "refractive_index_at_589_nm": 1.8, "refractive_index_at_589_nm_by_polarisation": {"across c": 1.79, "along c": 1.8}, "birefringence_at_long_wavelengths": 0.01, "birefringence_at_589_nm": 0.009, "abbe_number": 32, "onset_of_direct_absorption_at_1_per_μm_eV": 4.95, "onset_above_band_gap_eV": 0.4, "onset_of_direct_absorption_at_10_per_μm_eV": 5.17, "direct_absorption_at_589_nm_per_μm": 0, "efficiency_of_an_ideal_solar_cell_0.5_μm_thick_by_direct_absorption_percent": 0.0}, "structure": {"cell": {"a": 5.208, "c": 8.229}, "sites": [["Tl", "1a", 0, 0, 0], ["Ta", "1b", 0, 0, 0.5], ["P", "2d", "1/3", "2/3", 0.2859], ["O", "2d", "1/3", "2/3", 0.1063], ["O", "6i", 0.1751, 0.8249, 0.3602]], "relaxed_in": "r²SCAN", "starting_structure": "a calculated one from the Materials Project"}, "ground_state": {"method": "r²SCAN", "program": "dft", "energy_above_hull_meV_per_atom": 8, "magnetic_order": "none"}, "notes_on_the_results": {"notes": ["Every transition is moved up by 0.99 eV, which makes the least direct gap 4.84 eV, as in HSE06. The band gap in HSE06 is 4.54 eV, and without phonons nothing is absorbed between the two.", "The transition across r²SCAN's least direct gap, at A, is forbidden or nearly so: its Kane energy 2|p|²/m is under 0.01 eV. The first transition at that point whose mean Kane energy is 1 eV or more lies 0.40 eV higher.", "Some polarisation reaches 1 per μm at 4.92 eV, and at 5.00 eV all of them do, a spread of 0.08 eV. By axis, it is first reached at 5.00 eV across c and 4.92 eV along c.", "Up to 12 eV, the mean ε₂, smoothed by 0.1 eV, has peaks of 3.4 at 6.2 eV, 4.0 at 7.4 eV, 2.9 at 8.7 eV and 1.6 at 11.0 eV.", "Spin–orbit coupling, which is left out, narrows the band gap by 0.06 eV, but hardly changes the least direct one.", "The remaining notes are on the crystal's structure and ground state.", "The crystal lies 8 meV per atom above another structure of this formula, one from OQMD in space group C2/m."]}, "run_times": {"this_property": ["HSE06 single point with band energies (12 atoms, 36 k-points, bands at 4 k-points): 19 s on 16 vCPUs (Intel Xeon).", "r²SCAN single point with independent-particle optics (12 atoms, 108 k-points, 87 bands, k·p interpolation between the k-points): 50 s on 4 vCPUs (Intel Xeon).", "r²SCAN single point with independent-particle optics (12 atoms, 108 k-points, 1 k-point for the optics, 28 empty bands): 16 s on 4 vCPUs (Intel Xeon).", "Together these used 9.5 vCPU-minutes."]}}